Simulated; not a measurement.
{"formula": "BaF2", "space_group": "Pnma", "property": "point defect", "of": {"defect": "Y on Ba's site"}, "method": {"name": "HSE06 supercell at one k-point, with the atoms held where r²SCAN left them after a search in PBEsol, and corrected for its size", "program": "VASP 6.6.1, with our DFT code for the band gap and the permittivities, and pydefect 0.10.1 for the correction"}, "notes": ["Charges from +1 to −3 were calculated, in a supercell of 48 atoms whose images lie 10.4 Å apart. There, at one mean-value k-point, away from Γ, VASP relaxed 22 defect structures with PBEsol, and then, with r²SCAN, the best at each charge that the defect held. A relaxation stops, often at its first step in the second functional, once it is predicted to gain under 4 meV more in the first or 8 meV in the second, and that gain is counted. One that runs out of steps may have up to 50 meV left. The size correction (after Kumagai and Oba) uses a static permittivity of 10.1 to 11.3 by axis.", "Only the nearest neighbours are listed, so longer bonds may be left out.", "The remaining notes are on the crystal's structure and ground state.", "A real form can lie above another if it is made at high pressure or temperature. DFT can also misrank two forms, as r²SCAN puts rutile above anatase, and hcp Co above bcc.", "The gap of a halide in r²SCAN is typically 25 to 35% too narrow, by our tests."], "caution": "Some of these results are doubtful; see the notes after them.", "structure": {"cell": {"a": 6.692, "b": 4.042, "c": 7.929}, "sites": [["Ba", "4c", 0.2492, 0.25, 0.1161], ["F", "4c", 0.3578, 0.25, 0.4308], ["F", "4c", 0.4699, 0.25, 0.8305]], "relaxed_in": "r²SCAN", "starting_structure": "a calculated one from the Materials Project"}, "values": {"host_band_gap_eV": 9.12, "stable_charges": [1, 0, -1], "transition_levels": [{"charges": "+1/0", "above_valence_band_eV": 8.32, "below_conduction_band_eV": 0.8}, {"charges": "0/-1", "above_valence_band_eV": 8.39, "below_conduction_band_eV": 0.73}]}, "ground_state": {"method": "r²SCAN", "program": "our DFT code", "energy_above_hull_meV_per_atom": 20, "magnetic_order": "none"}, "notes_on_the_results": {"notes": ["VASP then ran HSE06 on five of the defect's structures and on the perfect cell, with the atoms held. Those are the states that were stable in r²SCAN or might become so, and the hybrid hasn't tested any other charge. The valence-band top is the perfect cell's highest level, moved by r²SCAN's step from its k-point to the true top, and the gap of 9.1 eV is HSE06's by our DFT code.", "As the Fermi level rises through the gap, the defect's charge goes from +1 to 0, then −1. (+1/0) lies 8.32 eV above the valence-band top and 0.80 eV below the conduction-band bottom. (0/−1) lies 8.39 eV above the valence-band top and 0.73 eV below the conduction-band bottom.", "Counting from the valence-band top, the study from r²SCAN's energies, in the same gap, has (+1/0) at 8.23 eV; (0/−1) at 8.40 eV.", "At a charge of +1, it has 7 F at 2.27 to 2.29 Å, where Ba had 9 F at 2.60 to 3.02 Å (of which 2 F are now 3.30 to 3.32 Å away). At a charge of 0, with one unpaired electron and 73% of the atoms' spin on one Y, it has 6 F at 2.27 to 2.33 Å, where Ba had 9 F at 2.60 to 3.02 Å (of which 3 F are now 3.44 to 4.21 Å away), and lies 0.3 Å off the site, and one F atom has moved 1.3 Å away from the defect's site. At a charge of −1, it has 6 F at 2.28 to 2.43 Å, where Ba had 9 F at 2.60 to 3.02 Å (of which 3 F are now 3.55 to 4.47 Å away), and lies 0.3 Å off the site, and one F atom has moved 1.6 Å away from the defect's site.", "At a charge of −1 and −3 at least one starting structure didn't settle, or rearranged the whole cell, and is left out.", "The charge 0 is stable by only 0.04 eV, which is within this method's error, so it may not be stable at all. HSE06 often makes so wide a gap too narrow, by a few tenths of an eV or, in the widest, by over 2 eV, so levels may lie further from one edge or both than is given, and one just inside the true gap may be missed.", "The remaining notes are on the crystal's structure and ground state.", "The crystal lies 20 meV per atom above another structure of this formula, a measured one (COD 9009004) in space group Fm-3m."], "on_the_method": {"known_error": "Twenty donors' levels were 0.13 eV from measured ones on average, but the eight deeper than 0.1 eV were 0.3 off and the worst 1.2."}}, "run_times": {"this_property": ["Our DFT code, r²SCAN single point (12 atoms, 54 k-points): 9 s on 4 vCPUs (AMD EPYC).", "Our DFT code, HSE06 single point (12 atoms, 45 k-points): 27 s on 16 vCPUs (AMD EPYC).", "Our DFT code, r²SCAN single point with band energies (12 atoms, 108 k-points, bands at 4 k-points): 12 s on 4 vCPUs (AMD EPYC).", "Our DFT code, r²SCAN DFPT Γ-point phonons, permittivity and Born charges with their ground state (12 atoms, 54 k-points, further k-points of its own for the field's response): 25 s on 16 vCPUs (AMD EPYC).", "pydefect, finite-size charge corrections, 28 runs: 2 to 4 s each on 4 vCPUs, summing to 73 s.", "Its runs, timed or not, include those on the perfect crystal, and the semilocal search for the defect's structures."]}}